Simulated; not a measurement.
{"series": "Core levels after adsorption of IF5 on the metals, nitrides and oxides that meet in selective deposition", "what_changes": "the surface", "about": "These values are gathered from the members' own records, and the series may have further members that aren't given here. A pair of members is compared in the methods that have both. The methods disagree on it if two put it in opposite orders, each by more than any stated margin, and it's otherwise too close to tell if one is within that margin. Signs are counted likewise. A percentage is null where the mean size is within the margin. Agreement between methods doesn't show that they're right.", "quantities": [{"quantity": "shift from free IF5's I bonded to 5 F, in eV", "methods_and_checks": ["Plane-wave PAW DFT in VASP 6.6.1, as the difference of total energies with and without a core hole, corrected on a surface for the hole's periodic images. Each functional takes the same structure, which r²SCAN+rVV10 in our DFT code relaxed, mostly from a learned potential's proposal. Each element's binding energies are tied to one measured line, so the functionals' agreement on their size shows little, and it's their changes between members that test them. The runs have a frozen core, and on our test molecules r²SCAN's 2p shifts of Al, Si, P and S were on average 6 to 7% larger than all-electron PySCF's, by up to 0.6 eV, and some metals' were off by as large a share or more. A small shift whose initial- and final-state parts nearly cancel can be off by a larger one. A member with unlike atoms of an element gives the sort that its note names. Unless the quantity names an element, that atom can be of another element from one member to the next, as the one that binds comes first. Outside metals each face has its own zero, its vacuum level, so a change of binding energy between faces includes that of their potentials, and spectra wouldn't show it as it stands. Members can differ in their site and coverage, and their own records have the known errors."], "members": [{"member": "bare Cu(111)", "note": "3d5/2 of I in IF5, bonded to 4 F, and to Cu of the surface; counted from free IF5's I bonded to 5 F; its own record has a doubt; its sort is unchecked against measurements", "r²SCAN": -6.13, "RPBE": -6.0, "PBEsol": -5.75}, {"member": "α-cristobalite SiO₂(101) with 4.9 single silanols per nm²", "note": "3d5/2 of I in IF5 (which has no bond to the surface), bonded to 5 F; counted from free IF5's I bonded to 5 F; its sort is unchecked against measurements", "r²SCAN": -1.09, "HSE06": -1.03, "PBEsol": -1.16}], "agreement": {"margin": 0.1, "all methods": {"on_each_member's_sign": {"agree": 2, "disagree": 0}, "on_each_pair's_order": {"agree": 1, "disagree": 0}}, "PBEsol against r²SCAN": {"on_each_member's_sign": {"agree": 2, "disagree": 0}, "on_each_pair's_order": {"agree": 1, "disagree": 0}, "mean_difference": 0.155, "mean_absolute_difference_as_percent_of_the_mean_size": 6.2, "mean_absolute_difference_in_changes_between_members_as_percent_of_their_mean_size": 8.9}}}, {"quantity": "shift from free IF5's F bonded to I, in eV", "methods_and_checks": ["Plane-wave PAW DFT in VASP 6.6.1, as the difference of total energies with and without a core hole, corrected on a surface for the hole's periodic images. Each functional takes the same structure, which r²SCAN+rVV10 in our DFT code relaxed, mostly from a learned potential's proposal. Each element's binding energies are tied to one measured line, so the functionals' agreement on their size shows little, and it's their changes between members that test them. The runs have a frozen core, and on our test molecules r²SCAN's 2p shifts of Al, Si, P and S were on average 6 to 7% larger than all-electron PySCF's, by up to 0.6 eV, and some metals' were off by as large a share or more. A small shift whose initial- and final-state parts nearly cancel can be off by a larger one. A member with unlike atoms of an element gives the sort that its note names. Unless the quantity names an element, that atom can be of another element from one member to the next, as the one that binds comes first. Outside metals each face has its own zero, its vacuum level, so a change of binding energy between faces includes that of their potentials, and spectra wouldn't show it as it stands. Members can differ in their site and coverage, and their own records have the known errors."], "members": [{"member": "bare Cu(111)", "note": "1s of F in IF5, bonded to 2 Cu of the surface; counted from free IF5's F bonded to I (the mean of 5 such atoms, at 693.06 eV in r²SCAN, which lie from 692.84 to 693.90); its own record has a doubt; its sort is unchecked against measurements", "r²SCAN": -5.2, "RPBE": -5.22, "PBEsol": -5.0}, {"member": "α-cristobalite SiO₂(101) with 4.9 single silanols per nm²", "note": "1s of F in IF5 (which has no bond to the surface), bonded to I; the mean of 4 at -1.20 and 1 at -1.21 in r²SCAN; counted from free IF5's F bonded to I (the mean of 4 such atoms, at 692.85 eV in r²SCAN) and free IF5's F bonded to I (the one at 693.90 eV in r²SCAN, 1.83 Å from its heavy neighbour); its own record has a doubt; its sort is unchecked against measurements. At least one line's energy was slow to settle, probably as electrons drifted into a level that the hole pulls down, so every functional's value may include some or all of that transfer.", "HSE06": -1.18, "PBEsol": -1.26}]}]}